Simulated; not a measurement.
{"formula": "BaZrN2", "space_group": "P4/nmm", "property": "lattice thermal conductivity", "of": {"temperature_K": 300}, "method": {"name": "the phonons' Boltzmann equation with three-phonon, four-phonon and isotope scattering, and wave-like tunnelling between branches, on forces from r²SCAN", "program": "The DFT code, phono3py 4.13 and FourPhonon 1.3, with our own scripts for the force constants", "known_error": "In our test of r²SCAN near 300 K on 44 crystals that are bonded in three dimensions, it lay typically 13% above single crystals' measured values and 50% above polycrystals', and one in ten was off by a factor of 2."}, "notes": ["The crystal is taken as perfectly ordered, and any mixing of its elements on one kind of site, as in a solid solution, would usually lower the conductivity, and greatly if their masses differ widely.", "The conductivity is a mean over directions, for the perfect lattice as it is at 0 K, whether or not that survives to this temperature.", "The force constants were fitted to the forces in 90 randomly displaced supercells, with Born charges found by perturbation theory with r²SCAN.", "The strongest bonds set the cubic forces' share, which says little of a loosely held atom.", "The carriers' medians are weighted by the heat that each mode carries, and that of the free path needn't be the product of the other two. These medians follow whichever modes still carry the heat, so more scattering can raise them.", "Branches are counted from the lowest at each wavevector.", "The phonons' mesh has 1,183 wavevectors, and a listed mode's share of the heat is that of all its equivalent wavevectors together. The modes nearest Γ also stand for the longer waves that the mesh misses, so their shares, and those of the lowest frequencies, depend on the mesh.", "Tunnelling between branches is in the conductivity, and is left out of the shares of the heat and of the medians.", "The grains' walls are taken to scatter every phonon. The values by axis within one grain have the bulk crystal's tunnelling.", "Wavevectors q are in the reciprocal axes of the conventional cell.", "The remaining notes are on the crystal's structure and ground state.", "The gap in r²SCAN is typically 20 to 30% too narrow, by our tests."], "caution": "The crystal's structure or ground state is in some doubt; see the notes after the results.", "values": {"conductivity_W_per_m_K": 4.9, "conductivity_by_axis_W_per_m_K": {"a": 5.7, "b": 5.7, "c": 3.2}, "isotopically_pure_conductivity_W_per_m_K": 4.9, "conductivity_in_100_nm_grains_W_per_m_K": 3.8, "conductivity_by_axis_within_one_100_nm_grain_W_per_m_K": {"a": 4.6, "b": 4.6, "c": 2.2}, "frequency_below_which_heat_is_carried_in_100_nm_grains_cm-1": {"50%": 115, "90%": 476}, "percent_of_heat_by_the_lowest_three_branches_in_100_nm_grains": 34, "lattice_thermal_diffusivity_mm2_per_s": 2.6, "isochoric_heat_capacity_MJ_per_m3_K": 1.87, "heat_carriers": {"median_free_path_nm": 7.6, "median_speed_km_per_s": 2.5, "median_lifetime_ps": 4.8, "percent_of_heat_capacity_that_carries_half_the_heat": 6.1}, "frequency_below_which_heat_is_carried_cm-1": {"50%": 84, "90%": 444}, "percent_of_heat_by_frequency_cm-1": {"0 to 100": 56, "100 to 200": 13, "200 to 300": 9, "300 to 400": 9, "400 to 500": 6, "500 to 600": 6, "over 600": 1}, "percent_of_heat_by_branch": {"1": 20, "2": 12, "3": 15, "4": 4, "5": 6, "6": 2, "7 to 24": 42}, "modes_that_carry_the_most_heat": [{"branch": 3, "at": "q = (1/13, 0, 1/7)", "equivalent_wavevectors": 8, "frequency_cm-1": 41, "speed_km_per_s": 4.7, "lifetime_ps": 24, "percent_of_heat": 3.5}, {"branch": 3, "at": "q = (1/13, 0, 0)", "equivalent_wavevectors": 4, "frequency_cm-1": 31, "speed_km_per_s": 4.9, "lifetime_ps": 37, "percent_of_heat": 3.5}, {"branch": 1, "at": "q = (1/13, 0, 0)", "equivalent_wavevectors": 4, "frequency_cm-1": 16, "speed_km_per_s": 2.7, "lifetime_ps": 110, "percent_of_heat": 3.2}, {"branch": 3, "at": "q = (0, 0, 1/7)", "equivalent_wavevectors": 2, "frequency_cm-1": 28, "speed_km_per_s": 4.8, "lifetime_ps": 46, "percent_of_heat": 1.9}, {"branch": 1, "at": "q = (1/13, 0, 1/7)", "equivalent_wavevectors": 8, "frequency_cm-1": 21, "speed_km_per_s": 2.4, "lifetime_ps": 46, "percent_of_heat": 1.7}, {"branch": 2, "at": "q = (1/13, 0, 1/7)", "equivalent_wavevectors": 8, "frequency_cm-1": 27, "speed_km_per_s": 3.2, "lifetime_ps": 22, "percent_of_heat": 1.5}, {"branch": 2, "at": "q = (1/13, 0, 0)", "equivalent_wavevectors": 4, "frequency_cm-1": 24, "speed_km_per_s": 3.5, "lifetime_ps": 29, "percent_of_heat": 1.4}, {"branch": 1, "at": "q = (1/13, 1/13, 1/7)", "equivalent_wavevectors": 8, "frequency_cm-1": 22, "speed_km_per_s": 2.1, "lifetime_ps": 44, "percent_of_heat": 1.2}], "heat_capacity_weighted_anharmonic_linewidth_percent_of_frequency": 2.2, "cubic_forces_at_classical_thermal_displacements_percent_of_harmonic": 14, "four_phonon_percent_of_heat_carrying_phonons_scattering": 12, "tunnelling_percent_of_conductivity": 4}, "structure": {"origin_choice": 2, "cell": {"a": 4.17, "c": 8.404}, "sites": [["Ba", "2c", 0.25, 0.25, 0.3481], ["Zr", "2c", 0.25, 0.25, 0.9124], ["N", "2a", 0.75, 0.25, 0], ["N", "2c", 0.25, 0.25, 0.6755]], "relaxed_in": "r²SCAN", "starting_structure": "a calculated one from the Materials Project"}, "ground_state": {"method": "r²SCAN", "program": "dft", "energy_above_hull_meV_per_atom": 0, "magnetic_order": "none"}, "notes_on_the_results": {"notes": ["The conductivity would be 14% higher without four-phonon scattering, and 2% lower in the relaxation-time approximation.", "Our own correction for the longest sound waves, which phono3py's mesh samples poorly, gives 9% of the conductivity.", "Tunnelling isn't calculated again for the mean values without four-phonon scattering, with one isotope of each element and in grains, but is held at 0.17 W/(m K).", "By the fitted force constants, the lowest optical mode at Γ is 77 cm⁻¹, moving the atoms mostly perpendicular to c, with 46% of its kinetic energy on Ba, 38% on Zr and 16% on N; and the lowest mode of the waves that double the cell, at Z, is 44 cm⁻¹, moving the atoms mostly perpendicular to c, with 57% of its kinetic energy on Zr, 25% on Ba and 18% on N.", "A separate calculation of its harmonic spectrum, by frozen waves, found no imaginary mode at its own wavevectors.", "The remaining notes are on the crystal's structure and ground state.", "Learned potentials relaxed some other structures of this formula and put them higher, and DFT didn't calculate them, so one may still be lower."]}, "run_times": {"this_property": ["Drawing of randomly displaced supercells: 1 s on 4 vCPUs (AMD EPYC).", "r²SCAN single point, 82 runs: from 7 s (24 atoms, 12 k-points) to 29 s (40 atoms, 2×2×2 k-mesh) on 4 vCPUs (AMD EPYC), summing to 26 min.", "r²SCAN single point, 12 runs: from 9 s (40 atoms, 12 k-points) to 17 s (40 atoms, 3×3×3 k-mesh) on 16 vCPUs (AMD EPYC), summing to 2.5 min.", "r²SCAN DFPT permittivity and Born charges with their ground state (8 atoms, 144 k-points, further k-points of its own for the field's response): 12 s on 16 vCPUs (AMD EPYC).", "phono3py and FourPhonon, phonon Boltzmann transport with three-phonon scattering and randomly sampled four-phonon processes, after a fit of force constants to given forces (8 atoms, 1,183 three-phonon q-points): 1.7 min on 16 vCPUs (AMD EPYC).", "Together these used 2.9 vCPU-hours."]}}